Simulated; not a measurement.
{"formula": "BiRuSbO6", "space_group": "P-31c", "property": "orbital make-up of the electronic states", "method": {"name": "r²SCAN, with Löwdin's projections of the states", "program": "our DFT code", "known_error": "In our tests on 61 crystals, our DFT code and VASP agreed within 0.05 eV on a centre and 1 point on a share nine times in ten, but another choice of orbitals often changes a share by 10 to 60% of itself, and typically moves a centre by 0.1 eV, or by 0.3 for an early metal's d and 0.7 for a metal's p."}, "notes": ["Our DFT code projects the states on free atoms' orbitals, made orthogonal by Löwdin's method, and our own script averages over energy, so counts and shares are approximate.", "A shell's centre is the mean energy of the middle 80% of its filled states, over all its element's atoms, and its marks are the means around their 10% and 90% points. Its count includes its share of the bonds, so a formally empty shell has one too.", "What a shell has below the lowest energy that is counted, as in the 2s bands of N, O and F, is left out, so its count can be short.", "Energies are from the valence-band top, and states are counted down to −12 eV, or −17 for Bi 6s and Sb 5s. A shell may have gaps between its marks, so its centre is a mean and needn't be a level. Weight in a distant band can pull a mark far out, and the centre too.", "The shares of the highest filled and the lowest empty state are means over any states that are degenerate with them. Those within 0.3 eV can differ, since a flatter band nearby can outweigh that state.", "The rest of the states lies in shells that aren't named, such as most elements' outer s, or in no orbital, as between the atoms. Most metals' empty p shells aren't projected on, so their neighbours' counts and shares take in part of that weight.", "These states are calculated without spin–orbit coupling, which would split Bi 6p and Sb 5p.", "The remaining notes are on the crystal's structure and ground state.", "The ground state's two gaps alone don't show whether spin–orbit coupling has inverted the bands.", "With spin–orbit coupling a gap in r²SCAN is usually too narrow, unless the bands are inverted, so it needn't be nearer the real one than the gap without.", "The magnetic orders were compared without spin–orbit coupling, which is strong on Ru, and can change which is lowest.", "r²SCAN can choose the wrong magnetic order, or give one to a crystal that really has none."], "caution": "The crystal's structure or ground state is in some doubt; see the notes after the results.", "structure": {"cell": {"a": 5.279, "c": 9.874}, "sites": [["Bi", "2b", 0, 0, 0], ["Ru", "2c", "1/3", "2/3", 0.25], ["Sb", "2d", "2/3", "1/3", 0.25], ["O", "12i", 0.0002, 0.3682, 0.1401]], "relaxed_in": "r²SCAN", "starting_structure": "a calculated one from the Alexandria database"}, "values": {"filled_shells": {"Bi 6s": {"electrons_per_atom": 1.8, "centre_eV": -9.74, "lower_mark_eV": -11.5, "upper_mark_eV": -2.3}, "Bi 6p": {"electrons_per_atom": 1.2, "centre_eV": -5.56, "lower_mark_eV": -7.6, "upper_mark_eV": -2.9}, "Ru 4d": {"electrons_per_atom": 5.9, "centre_eV": -3.84, "lower_mark_eV": -7.2, "upper_mark_eV": -0.5}, "Sb 5s": {"electrons_per_atom": 0.7, "centre_eV": -9.26, "lower_mark_eV": -10.7, "upper_mark_eV": -4.0}, "Sb 5p": {"electrons_per_atom": 1.0, "centre_eV": -6.46, "lower_mark_eV": -7.5, "upper_mark_eV": -3.7}, "O 2p": {"electrons_per_atom": 5.0, "centre_eV": -4.51, "lower_mark_eV": -7.5, "upper_mark_eV": -2.3}}, "shares_within_0.3_eV_of_the_valence_band_top_percent": {"Ru 4d": 66, "O 2p": 27, "Sb 5s": 2, "Bi 6p": 2, "Sb 5p": 1, "the rest": 2}, "shares_within_0.3_eV_of_the_conduction_band_bottom_percent": {"Ru 4d": 68, "O 2p": 25, "Bi 6p": 3, "Sb 5s": 2, "Sb 5p": 1, "the rest": 2}, "shares_of_the_highest_filled_state_percent": {"Ru 4d": 66, "O 2p": 30, "Bi 6p": 2, "Sb 5p": 1, "the rest": 1}, "shares_of_the_lowest_empty_state_percent": {"Ru 4d": 64, "O 2p": 29, "Sb 5s": 4, "Bi 6p": 1, "the rest": 1}}, "ground_state": {"method": "r²SCAN", "program": "our DFT code", "energy_above_hull_meV_per_atom": 69, "magnetic_order": "antiferromagnetic"}, "notes_on_the_results": {"notes": ["The remaining notes are on the crystal's structure and ground state.", "Without a U, the gap in r²SCAN of a compound with moments on an open d shell can be several times too narrow."]}, "run_times": {"this_property": ["Our DFT code, r²SCAN single point with density of states (18 atoms, 147 k-points, 864-point k-mesh for the density of states, spin-polarised): 73 s on 16 vCPUs (AMD EPYC)."]}}